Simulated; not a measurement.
{"formula": "HfPd4Zn2Sn", "space_group": "P4/mmm", "property": "Mössbauer parameters", "of": {"nucleus": "119Sn"}, "method": {"name": "r²SCAN", "program": "dft", "known_error": "In our tests its isomer shifts missed 27 measured ones by 0.12 mm/s on average, and its splittings were typically a quarter off, and too large for tin(II)."}, "notes": ["The parameters are for atoms at rest. Velocities are for the γ ray of 23.87 keV. The splitting has the sign of eQVzz, for the excited level's tabulated quadrupole moment Q of −132 mb (Stone, IAEA, INDC(NDS)-0833, 2021).", "The isomer shift is against CaSnO₃ or SnO₂, from the density at the nucleus by a straight line that is fitted to the measured shifts of 27 sites. How well it ranks similar crystals hasn't been tested.", "Spin–orbit coupling is left out, which can move the gradients at and beside Hf and Sn. In our tests it moved some heavy elements' by next to nothing, and Bi's in Bi₂Se₃ by over half."], "values": {"sites": {"Sn": {"isomer_shift_mm_per_s": 1.44, "quadrupole_splitting_mm_per_s": -0.23, "Vzz_1e21_V_per_m2": 2.8, "asymmetry": 0, "Vzz_axis": "along c"}}}, "structure": {"cell": {"a": 4.547, "c": 6.193}, "sites": [["Hf", "1a", 0, 0, 0], ["Pd", "4i", 0, 0.5, 0.2525], ["Zn", "1b", 0, 0, 0.5], ["Zn", "1c", 0.5, 0.5, 0], ["Sn", "1d", 0.5, 0.5, 0.5]], "relaxed_in": "r²SCAN", "starting_structure": "a calculated one from the Open Quantum Materials Database"}, "ground_state": {"method": "r²SCAN", "program": "dft", "energy_above_hull_meV_per_atom": 122, "magnetic_order": "none"}, "notes_on_the_results": {"notes": ["By Löwdin's projections, Sn's valence shell holds 1.39 s and 3.15 p electrons, of which the p orbital along the axis of Vzz holds 1.01 electrons, and the two across it 1.07 each on average. These counts move charge from anions to cations, so they compare only between sites with like neighbours, and to about 0.03 electron. In our tests an imbalance of under 0.2 electron followed the gradient poorly. In a few test crystals an s electron was worth about +3.6 mm/s of shift, and a p electron −0.4."]}, "run_times": {"this_property": ["r²SCAN single point with electric field gradients (8 atoms, 2,916 k-points): 27 s on 16 vCPUs (Intel Xeon).", "r²SCAN single point with electric field gradients (8 atoms, 1,372 k-points): 63 s on 4 vCPUs (Intel Xeon).", "r²SCAN single point (8 atoms, 720 k-points): 62 s on 4 vCPUs (Intel Xeon).", "Together these used 16 vCPU-minutes."]}}